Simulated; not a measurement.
{"formula": "Sc2ZrFe", "space_group": "Cmcm", "property": "altermagnetism and spin splitting", "method": {"name": "r²SCAN", "program": "dft", "known_error": "Its classing of a given order agreed with a second analysis for all 137 antiferromagnets in our tests, so it is as sure as the calculated order and structure."}, "notes": ["The remaining notes are on the crystal's structure and ground state.", "r²SCAN puts the magnetic metals Cr, Fe and Co too low in energy beside many of their compounds, so one that has been made can seem unstable, most of all where that element is among its competing phases.", "r²SCAN can give a metal moments that are too large, or that the real one lacks, and can choose the wrong order."], "values": {"is_altermagnet": false, "largest_spin_moment_within_a_sphere_μB": 1.98}, "structure": {"cell": {"a": 3.442, "b": 11.131, "c": 8.571}, "sites": [["Sc", "8f", 0, 0.1391, 0.0634], ["Zr", "4c", 0, 0.4335, 0.25], ["Fe", "4c", 0, 0.761, 0.25]], "relaxed_in": "r²SCAN", "starting_structure": "a calculated one from the Alexandria database"}, "ground_state": {"method": "r²SCAN", "program": "dft", "energy_above_hull_meV_per_atom": 96, "magnetic_order": "antiferromagnetic"}, "notes_on_the_results": {"notes": ["In the calculated order, spins are parallel out to 3.44 Å, and opposed in all of the Fe–Fe pairs at 4.62 Å and in none at 5.83 Å. The real crystal's pattern can be another.", "It isn't an altermagnet, since an inversion takes one spin's atoms to the other's, which makes the two spins' bands the same at every k-point. None of the orders that were searched is one."]}}